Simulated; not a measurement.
{"formula": "Cs2NaZrBr6", "space_group": "Fm-3m", "property": "relaxed structure and formation energy", "method": {"name": "r²SCAN+rVV10", "program": "dft"}, "notes": ["A learned potential took the relaxation's first steps, and DFT finished it. No distortion of lower symmetry was looked for, except any that an order of spins or orbitals brings, so the crystal may be unstable against one.", "The hull is built from a list of measured and predicted phases of these elements, in the same method. Most of those were relaxed by a learned potential and then loosely by DFT, which in a few left the potential's cell as it was.", "In our tests the cohesive energies of 22 transition metals missed by 0.4 eV per atom on average, and a compound carries its elements' errors in proportion.", "Our list of phases has no other structure of this formula, so none was compared.", "Its gap is called direct or indirect in the zone of the magnetic cell, which is twice as large as the crystal's primitive cell and folds its bands.", "Without a U, the gap in r²SCAN+rVV10 of a compound with moments on an open d shell can be several times too narrow.", "r²SCAN+rVV10 can choose the wrong magnetic order, or give one to a crystal that really has none."], "values": {"formation_energy_eV_per_atom": -1.837, "energy_above_hull_meV_per_atom": 31, "cohesive_energy_eV_per_atom": 3.59, "band_gap_eV": 0.47, "gap_is_direct": false, "least_direct_gap_eV": 0.49, "density_g_per_cm3": 4.21, "volume_Å3_per_atom": 33.88, "magnetic_order": "antiferromagnetic", "kind_of_order_is_decided_in_this_method": true, "net_moment_μB_per_formula_unit": 0.0, "dimensions_of_bonding": 3, "is_polar": false, "nearest_neighbours_Å": {"Zr–Br": 2.69, "Na–Br": 2.84, "Cs–Br": 3.91}, "neighbours": {"Cs": "12 Br at 3.91 Å [CsBr₁₂ cuboctahedron]", "Na": "6 Br at 2.84 Å [NaBr₆ octahedron]", "Zr": "6 Br at 2.69 Å [ZrBr₆ octahedron]", "Br": "1 Zr at 2.69 Å, 1 Na at 2.84 Å and 4 Cs at 3.91 Å"}, "lowest_mixture_of_other_formulas": [{"formula": "Cs2ZrBr6", "space_group": "Fm-3m", "share_of_atoms": 0.6, "formation_energy_eV_per_atom": -1.925, "structure_is_by_analogy": true}, {"formula": "NaBr", "space_group": "Fm-3m", "share_of_atoms": 0.2, "formation_energy_eV_per_atom": -1.8, "structure_is_from": "the Materials Project"}, {"formula": "CsBr", "space_group": "Pm-3m", "share_of_atoms": 0.133, "formation_energy_eV_per_atom": -2.06, "structure_is_from": "the Materials Project"}, {"formula": "ZrBr", "space_group": "R-3m", "share_of_atoms": 0.067, "formation_energy_eV_per_atom": -1.182, "structure_is_from": "the Materials Project"}], "energy_above_that_mixture_meV_per_atom": 31}, "structure": {"cell": {"a": 11.066}, "sites": [["Cs", "8c", 0.25, 0.25, 0.25], ["Na", "4a", 0, 0, 0], ["Zr", "4b", 0.5, 0.5, 0.5], ["Br", "24e", 0.2567, 0, 0]], "relaxed_in": "r²SCAN+rVV10", "before_relaxation": {"source": "a calculated one from the Alexandria database", "space_group": "Fm-3m", "cell": {"a": 11.333}, "sites": [["Cs", "8c", 0.25, 0.25, 0.25], ["Na", "4a", 0, 0, 0], ["Zr", "4b", 0.5, 0.5, 0.5], ["Br", "24e", 0.2601, 0, 0]]}}, "notes_on_the_results": {"notes": ["Through its 6 Br, Na shares corners with 6 Zr. Through its 6 Br, Zr shares corners with 6 Na. That count leaves out Cs.", "The formation energy is relative to bcc Cs, bcc Na, ω-Zr (lower in r²SCAN+rVV10 than its usual form) and solid Br₂.", "The starting structure's symmetry leaves electrons in a partly filled degenerate level, so strains that split it were tried too, and led to this state.", "A distortion to a lower symmetry strains the crystal by up to 1.0% and shifts atoms by up to 0.02 Å, which is averaged out in the structure that is given. Before that averaging, Zr has 6 Br (4 at 2.68 and 2 at 2.71 Å)."], "on_the_method": {"known_error": "On compounds with a large volume per atom in our tests, it missed measured formation enthalpies by 0.06 eV per atom and volumes by 1.7% on average. Its competing phases and elements may have used any of our builds. Put on one zero, their energies agreed within 0.13 meV per atom in nine of ten, but about one magnetic run in fifty ended in another state."}}, "run_times": {"relaxation_and_ground_state": ["The learned potential PET-MAD, first guess at the structure, which DFT may not use (10 atoms): 13 s on 4 vCPUs (AMD EPYC).", "r²SCAN+rVV10 single point, 4 runs (10 atoms, spin-polarised): from 30 s (4×4×4 k-mesh, light settings) to 56 s (3×3×3 k-mesh) on 4 vCPUs (Intel Xeon), summing to 2.5 min.", "r²SCAN+rVV10 relaxation, 5 runs (spin-polarised): from 9 s (10 atoms, 4×4×4 k-mesh, 5 steps) to 92 s (20 atoms, 30 k-points, 8 steps) on 16 vCPUs, summing to 2.9 min.", "r²SCAN+rVV10 single point, 7 runs (10 atoms, light settings): from 9 s (5×5×5 k-mesh) to 22 s (4×4×4 k-mesh, spin-polarised) on 4 vCPUs (Intel Xeon), summing to 1.7 min.", "r²SCAN+rVV10 single point, 8 runs (spin-polarised): from 7 s (10 atoms, 7×7×7 k-mesh) to 39 s (20 atoms, 64 k-points) on 16 vCPUs (Intel Xeon), summing to 2.1 min.", "r²SCAN+rVV10 single point with band energies, 2 runs (20 atoms, 64 k-points, spin-polarised): 53 s (bands at 32 k-points) and 2.2 min (bands at 78 k-points) on 16 vCPUs (Intel Xeon).", "Together these used 2.4 vCPU-hours."]}}